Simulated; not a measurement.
{"formula": "K3NaCu2F9", "space_group": "P-3m1", "property": "refractive index and optical absorption", "method": {"name": "r²SCAN by independent particles, moved to HSE06's gap, without excitons, local fields, phonons or spin–orbit coupling", "program": "dft", "known_error": "We have no test on magnets, and in our tests on 54 other crystals with direct gaps over 1.2 eV, it missed the refractive index measured below the gap by 3% on average."}, "notes": ["In a magnet one shift for all transitions is crude, and those within an ion's own shell, which colour many such crystals, are missing. Its magnetic order, with its orbitals, has less symmetry than the given structure, and so adds to any difference between polarisations. Domains, or warmth, would average that part out.", "The onsets share the error of HSE06's gap. In our tests on 44 magnetic insulators of 3d metals, HSE06 missed the measured gap, mostly an edge of absorption, by 0.7 eV on average, and was usually too wide.", "The remaining notes are on the crystal's structure and ground state.", "r²SCAN can choose the wrong magnetic order, or give one to a crystal that really has none."], "caution": "Some of these results are doubtful; see the notes after them.", "values": {"refractive_index_at_long_wavelengths": 2.18, "electronic_permittivity": 5.21, "refractive_index_at_589_nm": 1.57, "refractive_index_at_589_nm_by_polarisation": {"across c": 1.88, "along c": 1.76}, "birefringence_at_long_wavelengths": 1.446, "birefringence_at_589_nm": 2.283, "abbe_number": null, "onset_of_direct_absorption_at_1_per_μm_eV": 1.08, "onset_above_band_gap_eV": 0.06, "onset_of_direct_absorption_at_10_per_μm_eV": 1.08, "direct_absorption_at_589_nm_per_μm": 10, "efficiency_of_an_ideal_solar_cell_0.5_μm_thick_by_direct_absorption_percent": 17.7}, "structure": {"cell": {"a": 5.72, "c": 7.068}, "sites": [["K", "1a", 0, 0, 0], ["K", "2d", "1/3", "2/3", 0.3464], ["Na", "1b", 0, 0, 0.5], ["Cu", "2d", "1/3", "2/3", 0.8418], ["F", "3e", 0.5, 0, 0], ["F", "6i", 0.1757, 0.8243, 0.688]], "relaxed_in": "r²SCAN", "starting_structure": "a calculated one from the Alexandria database"}, "ground_state": {"method": "r²SCAN", "program": "dft", "energy_above_hull_meV_per_atom": 21, "magnetic_order": "antiferromagnetic"}, "notes_on_the_results": {"notes": ["Every transition is moved up by 0.41 eV, which makes the least direct gap 1.08 eV, as in HSE06. The band gap in HSE06 is 1.02 eV, and without phonons nothing is absorbed between the two.", "The transition across r²SCAN's least direct gap is weak: its Kane energy 2|p|²/m is 0.26 eV, as a mean over polarisations (0.28 across c and 0.22 along c). That is summed over the 2 transitions within about 0.03 eV of the lowest. No transition at that point up to 3.0 eV higher has a mean Kane energy of 1 eV. But absorption is strong just above that gap, so the transition across the least direct gap doesn't describe the edge.", "Some polarisation reaches 1 per μm at 1.08 eV, but from 1.48 to 2.05 eV none does, and only at 2.09 eV do they all. In between, the strongest absorption falls back to 0.00 per μm, at 1.66 eV.", "Up to 8 eV, the mean ε₂, smoothed by 0.1 eV, has 5 peaks, of which the lowest in energy and the most prominent are 17 at 1.1 eV, 0.92 at 2.2 eV, 2.8 at 3.0 eV and 2.0 at 5.5 eV.", "Light of 589 nm lies above the direct gap, so the index there is the real part of a complex one, which we haven't tested and which can change fast with the wavelength. The mean index rises by 0.1631 from 656 to 486 nm, for an Abbe number of 3.5, which doesn't count, since the crystal absorbs at or near those wavelengths.", "The mean indices, the absorption, its onsets and the efficiency are from n and k averaged over the three principal polarisations, whose permittivities are the eigenvalues of the complex tensor. The electronic permittivity is the mean of those eigenvalues in the static limit, and so needn't be the mean index squared. At 589 nm the three polarisations have indices of 0.08, 2.28 and 2.36, and coefficients 4πk/λ of 17, 4.4 and 9.8 per μm. The calculated state has less symmetry than the space group, so the principal polarisations aren't those that the space group singles out, and this spectrum is that of one domain. A figure across c is from ε averaged over that plane. The onsets that are given for single polarisations are for linear ones, which needn't be these. Where the polarisations differ much, a real film or powder can be far from their mean, depending on its grains' size and orientation. For the first polarisation, ε₁ is negative, and a flat face would reflect 83% of the light, so the coefficient says how fast light dies away inside the crystal, and not how much of a beam is absorbed. Strong transitions at lower photon energies push at least one polarisation's ε₁ near or below zero there. Local fields and those transitions' lifetimes would move and weaken that resonance, so the values at this wavelength are only rough.", "Sunlight (AM1.5G) offers 47.0 mA/cm² above the band gap of 1.02 eV, of which a film 500 nm thick on a mirror, with no reflection at its front, absorbs 26.9 by direct transitions. With only the radiative loss of a perfect absorber with that gap, a film's efficiency would be 17.7%.", "At photon energies where a polarisation has a negative ε₁ and an ε₂ under 0.05, it reflects light and hardly absorbs it, so its k counts as zero in the absorption, the onsets and the efficiency. That holds for a uniform film, and for these smeared lines, which have no far tails. Lines with tails could absorb much of that light, and so could a film of very fine grains, unless all three ε₁ are negative. Counting that k would raise the efficiency from 17.7 to 29.5%. Part of the solar current comes from photon energies at which a polarisation has a negative ε₁, and a flat face would reflect over 90% of its light. Leaving those k out would lower the efficiency from 17.7 to 11.8%.", "The order of its spins splits polarisations that the given structure makes alike, so the spread of the onsets is unsure, and the birefringence may owe something to that order.", "The remaining notes are on the crystal's structure and ground state.", "In its magnetic order, a distortion strains the crystal by up to 1.9% and shifts atoms by up to 0.04 Å, which is averaged out in the structure that is given.", "Without a U, the gap in r²SCAN of a compound with moments on an open d shell can be several times too narrow."]}, "run_times": {"this_property": ["HSE06 single point with band energies (30 atoms, 18 k-points, bands at 9 k-points, spin-polarised): 70 s on 16 vCPUs (Intel Xeon).", "PBEsol+U single point (30 atoms, 8 k-points, spin-polarised): 15 s on 4 vCPUs (Intel Xeon).", "HSE06 single point (30 atoms, 18 k-points, spin-polarised): 35 s on 16 vCPUs (Intel Xeon).", "r²SCAN single point with independent-particle optics (30 atoms, 96 k-points, 48-point k-mesh for the optics, 224 bands, k·p interpolation between the k-points, spin-polarised): 90 s on 16 vCPUs (Intel Xeon).", "r²SCAN single point with independent-particle optics (30 atoms, 96 k-points, 1 k-point for the optics, 39 empty bands, spin-polarised): 83 s on 16 vCPUs (Intel Xeon).", "Together these used 75 vCPU-minutes."]}}